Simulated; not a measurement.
{"material": "amorphous B₀.₉Ti₀.₁O₁.₅₅ on GaAs", "family": "amorphous insulators on silicon, germanium and other cubic channels", "design": {"channel": "GaAs", "host": "B", "guest": "Ti", "share": 0.1, "nitrogen": 0}, "what": "one periodic stack of amorphous B₀.₉Ti₀.₁O₁.₅₅ and GaAs(001), with two interfaces", "formula": "Ga48Ti6As40B56O108", "method": "A stack is periodic, with two abrupt interfaces on GaAs(001), and has no native oxide, interlayer, hydrogen or fixed charge. Both of the channel's faces end in Ga. The insulator has just enough extra anions to take the electrons of the faces' cut bonds. The insulator was melted and quenched between the faces by the learned potential PET-MAD, with every mass set to 25 u, under restraints that keep the channel whole, its back bonds free of anions, the anions apart and the film unpolarised. Then r²SCAN relaxed it for up to about eight steps at one k-point, with the channel's inner planes held, and lined up the two sides by the potentials at their atoms. The insulator's edges are medians over 6 cells of the glass alone, which PET-MAD quenched and r²SCAN relaxed. They are from PBE0 with 1/ε∞ of exact exchange, in one snapshot of PET-MAD's zero-point and 300 K vibrations. The channel's edges are HSE06's at r²SCAN's lattice, with the valence edge raised as spin–orbit coupling raises r²SCAN's. The code is our DFT code, but for the channel's lattice and spin–orbit shift and the glass's ε∞, which are VASP's.", "check_against_measurements": {"summary": "This method failed its check, against internal photoemission from one group on 12 channels and photoemission from seven groups on silicon. Between channels, a change in the insulator's conduction edge over the channel's valence edge was 0.68 eV off (root mean square), where 0.5 was allowed and predicting no change gives 0.70. A change of insulator was 0.69 eV off for electrons, against 0.64, and 0.87 for holes, against 0.92. Without silica, both were about twice as far off as predicting no change. Against internal photoemission, the conduction edges of insulators other than silica lay 0.5 eV too low on silicon, on average, and 0.5 eV too high on germanium. Barriers for holes were 0.7 eV too high on average, and Al₂O₃'s and HfO₂'s on silicon 0.9 to 2.3 eV too high. Nine of the alloy channels weren't compared, SiGe among them. The channel's gap, which the barrier for electrons subtracts, is unchecked, as are the density, the permittivity and the bonds.", "properties": {}}, "caveats": ["The potential feels no long-range field, and it sets where the ions near the interface end up, and so the interface's dipole. Melting eight pairs again in r²SCAN moved their mean barriers by up to 0.7 eV, and the standard errors leave that out.", "A stack has a gap if r²SCAN gives it over 0.3 eV at its one k-point. The others are averaged in, and the mean is unsound if they are the majority.", "By our own rule, a cell is partly crystallised if its cations' strongest Bragg peak is over half a perfect crystal's. Glassy ones have 0.15 to 0.4 of it, and some lie between.", "The hybrid's gaps of these glasses can miss those of real films by about 2 eV either way. Silica's is 9.9 eV against a measured 8.9 (Afanas'ev and Stesmans, 2000)."], "this_stack": {"electron_barrier_ev": 2.871, "hole_barrier_ev": 4.568, "r2scan_gap_at_one_k_point_ev": 1.858}, "mean_of_all_stacks": {"electron_barrier_ev": 2.68, "hole_barrier_ev": 4.761, "percent_with_a_gap": 90.0}, "partly_crystallised": false, "strongest_bragg_peak_of_the_cations": 0.151, "mean_atom_of_the_channel_faces": {"bonds_to_insulator_anions": 2.0, "bonds_to_insulator_cations": 0.062, "bonds_along_the_face": 0.0, "share_with_under_four_bonds": 0.062}, "largest_force_left_ev_angstrom": 0.089, "quench_ps": 13.8, "structure_from_learned_potential": {"lattice_angstrom": [[11.336, 0.0, 0.0], [0.0, 11.336, 0.0], [0.0, 0.0, 34.189]], "sites_fractional": [["Ga", 0.9876, 0.0044, 0.4116], ["Ga", 0.2412, 0.2196, 0.4099], ["Ga", 0.005, 0.4989, 0.417], ["Ga", 0.2715, 0.793, 0.4133], ["Ga", 0.511, 0.0066, 0.4086], ["Ga", 0.699, 0.2214, 0.4126], ["Ga", 0.4995, 0.5273, 0.4154], ["Ga", 0.7147, 0.7188, 0.4158], ["As", 0.1255, 0.3703, 0.3753], ["As", 0.3734, 0.116, 0.3675], ["As", 0.1215, 0.8827, 0.3727], ["As", 0.3687, 0.6388, 0.3731], ["As", 0.6068, 0.3774, 0.3741], ["As", 0.8607, 0.1286, 0.3721], ["As", 0.6295, 0.8682, 0.3715], ["As", 0.8681, 0.6165, 0.3769], ["Ga", 0.9964, 0.2488, 0.3325], ["Ga", 0.2458, 0.9961, 0.3289], ["Ga", 0.9968, 0.7456, 0.3338], ["Ga", 0.2483, 0.5024, 0.3332], ["Ga", 0.4967, 0.2509, 0.3305], ["Ga", 0.7506, 0.9969, 0.3308], ["Ga", 0.4993, 0.7503, 0.3309], ["Ga", 0.7445, 0.493, 0.3332], ["As", 0.125, 0.125, 0.2901], ["As", 0.375, 0.375, 0.2901], ["As", 0.125, 0.625, 0.2901], ["As", 0.375, 0.875, 0.2901], ["As", 0.625, 0.125, 0.2901], ["As", 0.875, 0.375, 0.2901], ["As", 0.625, 0.625, 0.2901], ["As", 0.875, 0.875, 0.2901], ["Ga", 0.0, 0.0, 0.2487], ["Ga", 0.25, 0.25, 0.2487], ["Ga", 0.0, 0.5, 0.2487], ["Ga", 0.25, 0.75, 0.2487], ["Ga", 0.5, 0.0, 0.2487], ["Ga", 0.75, 0.25, 0.2487], ["Ga", 0.5, 0.5, 0.2487], ["Ga", 0.75, 0.75, 0.2487], ["As", 0.125, 0.375, 0.2072], ["As", 0.375, 0.125, 0.2072], ["As", 0.125, 0.875, 0.2072], ["As", 0.375, 0.625, 0.2072], ["As", 0.625, 0.375, 0.2072], ["As", 0.875, 0.125, 0.2072], ["As", 0.625, 0.875, 0.2072], ["As", 0.875, 0.625, 0.2072], ["Ga", 0.0, 0.25, 0.1658], ["Ga", 0.25, 0.0, 0.1658], ["Ga", 0.0, 0.75, 0.1658], ["Ga", 0.25, 0.5, 0.1658], ["Ga", 0.5, 0.25, 0.1658], ["Ga", 0.75, 0.0, 0.1658], ["Ga", 0.5, 0.75, 0.1658], ["Ga", 0.75, 0.5, 0.1658], ["As", 0.125, 0.125, 0.1243], ["As", 0.375, 0.375, 0.1243], ["As", 0.125, 0.625, 0.1243], ["As", 0.375, 0.875, 0.1243], ["As", 0.625, 0.125, 0.1243], ["As", 0.875, 0.375, 0.1243], ["As", 0.625, 0.625, 0.1243], ["As", 0.875, 0.875, 0.1243], ["Ga", 0.9964, 0.0032, 0.0828], ["Ga", 0.2475, 0.2543, 0.083], ["Ga", 0.9948, 0.5042, 0.0841], ["Ga", 0.2541, 0.7507, 0.0832], ["Ga", 0.4992, 0.0, 0.0824], ["Ga", 0.7471, 0.2538, 0.0836], ["Ga", 0.4978, 0.5026, 0.0829], ["Ga", 0.7503, 0.756, 0.0819], ["As", 0.1231, 0.3883, 0.0437], ["As", 0.3759, 0.1306, 0.0417], ["As", 0.1299, 0.8793, 0.0437], ["As", 0.3845, 0.6348, 0.041], ["As", 0.6237, 0.3771, 0.041], ["As", 0.8707, 0.1338, 0.0427], ["As", 0.6256, 0.8809, 0.0405], ["As", 0.8845, 0.6332, 0.0397], ["Ga", 0.0044, 0.2567, 0.0054], ["Ga", 0.233, 0.0227, 0.0029], ["Ga", 0.0332, 0.7419, 0.0001], ["Ga", 0.2457, 0.5198, 0.0041], ["Ga", 0.5056, 0.2451, 0.9995], ["Ga", 0.756, 0.0034, 0.0004], ["Ga", 0.5228, 0.7452, 0.9962], ["Ga", 0.7173, 0.5419, 0.008], ["O", 0.289, 0.773, 0.9396], ["O", 0.7438, 0.3379, 0.6606], ["B", 0.1441, 0.676, 0.5365], ["Ti", 0.6966, 0.4496, 0.8192], ["B", 0.2077, 0.6619, 0.6743], ["B", 0.6461, 0.8068, 0.4937], ["O", 0.9046, 0.8821, 0.4363], ["O", 0.0677, 0.2769, 0.4798], ["O", 0.356, 0.5772, 0.8331], ["B", 0.5383, 0.3272, 0.5706], ["O", 0.9573, 0.0939, 0.47], ["O", 0.5378, 0.3261, 0.6726], ["O", 0.3972, 0.8947, 0.4348], ["O", 0.1101, 0.1399, 0.9898], ["O", 0.3871, 0.9187, 0.8995], ["B", 0.7929, 0.9833, 0.9083], ["O", 0.269, 0.16, 0.5162], ["O", 0.6802, 0.3622, 0.7757], ["O", 0.4932, 0.2184, 0.5624], ["B", 0.3846, 0.8446, 0.9311], ["B", 0.6102, 0.7516, 0.7015], ["B", 0.1303, 0.1085, 0.9502], ["O", 0.3146, 0.6521, 0.5932], ["B", 0.82, 0.3343, 0.8841], ["O", 0.0192, 0.4887, 0.8847], ["O", 0.7481, 0.3327, 0.853], ["B", 0.0077, 0.3707, 0.4964], ["O", 0.1798, 0.7513, 0.6995], ["O", 0.7512, 0.7867, 0.47], ["B", 0.0605, 0.5731, 0.9108], ["O", 0.1079, 0.6117, 0.4331], ["O", 0.9006, 0.9298, 0.8303], ["B", 0.9198, 0.9482, 0.7048], ["O", 0.0601, 0.1507, 0.9211], ["B", 0.625, 0.0944, 0.9434], ["O", 0.5676, 0.6609, 0.7238], ["B", 0.6438, 0.3868, 0.675], ["O", 0.3597, 0.3474, 0.5057], ["B", 0.4244, 0.8151, 0.6711], ["B", 0.3947, 0.7362, 0.6033], ["O", 0.0771, 0.9878, 0.6276], ["O", 0.6101, 0.3888, 0.5462], ["O", 0.5643, 0.8673, 0.4726], ["O", 0.0625, 0.2927, 0.7353], ["O", 0.8649, 0.337, 0.7465], ["O", 0.2866, 0.5769, 0.6854], ["B", 0.5812, 0.8099, 0.5647], ["O", 0.3382, 0.3718, 0.9013], ["B", 0.0798, 0.0322, 0.6652], ["O", 0.449, 0.3076, 0.9556], ["B", 0.64, 0.1024, 0.737], ["O", 0.9537, 0.2206, 0.5897], ["O", 0.9452, 0.3503, 0.6819], ["O", 0.8902, 0.9201, 0.9157], ["O", 0.1512, 0.6541, 0.6388], ["O", 0.7492, 0.0023, 0.8723], ["O", 0.9359, 0.7296, 0.8131], ["O", 0.1662, 0.6514, 0.9805], ["B", 0.6341, 0.4002, 0.5079], ["O", 0.4927, 0.745, 0.5804], ["O", 0.6289, 0.0429, 0.7025], ["B", 0.7898, 0.9686, 0.8357], ["O", 0.5235, 0.377, 0.6068], ["O", 0.568, 0.074, 0.7678], ["O", 0.2028, 0.7675, 0.4638], ["Ti", 0.3966, 0.1127, 0.5874], ["B", 0.0468, 0.173, 0.4617], ["Ti", 0.2169, 0.2519, 0.6468], ["O", 0.7878, 0.7076, 0.7635], ["O", 0.3676, 0.8452, 0.7049], ["O", 0.9484, 0.2959, 0.9575], ["O", 0.0342, 0.9694, 0.6955], ["B", 0.2541, 0.8326, 0.5012], ["B", 0.9727, 0.8453, 0.8146], ["O", 0.0241, 0.8092, 0.9522], ["O", 0.7151, 0.9825, 0.8047], ["O", 0.4818, 0.4732, 0.7337], ["B", 0.7184, 0.0159, 0.677], ["O", 0.8911, 0.4299, 0.6215], ["O", 0.1302, 0.1392, 0.6715], ["O", 0.7486, 0.4313, 0.4984], ["O", 0.382, 0.2443, 0.6333], ["B", 0.8577, 0.3758, 0.6556], ["B", 0.8877, 0.0598, 0.5011], ["O", 0.2281, 0.3995, 0.7567], ["O", 0.8937, 0.2421, 0.8929], ["O", 0.6096, 0.1065, 0.4336], ["O", 0.2311, 0.3347, 0.6928], ["B", 0.9661, 0.1337, 0.5627], ["O", 0.1055, 0.6208, 0.5027], ["B", 0.6011, 0.0267, 0.8027], ["B", 0.444, 0.8542, 0.4705], ["B", 0.8179, 0.3872, 0.4701], ["B", 0.3175, 0.2417, 0.4913], ["O", 0.2275, 0.1158, 0.6033], ["O", 0.3611, 0.0058, 0.5493], ["O", 0.1997, 0.7811, 0.5346], ["Ti", 0.4462, 0.0535, 0.8775], ["O", 0.8023, 0.5695, 0.8144], ["O", 0.7175, 0.8025, 0.7069], ["O", 0.362, 0.1866, 0.8687], ["B", 0.3034, 0.6467, 0.8056], ["O", 0.161, 0.6339, 0.9108], ["O", 0.3798, 0.8078, 0.4991], ["O", 0.7321, 0.031, 0.9409], ["B", 0.8433, 0.6703, 0.7971], ["O", 0.524, 0.0185, 0.833], ["B", 0.357, 0.3701, 0.9408], ["Ti", 0.3258, 0.5054, 0.7319], ["O", 0.6374, 0.7704, 0.5305], ["O", 0.6245, 0.6315, 0.9795], ["B", 0.922, 0.4935, 0.9103], ["B", 0.3672, 0.3079, 0.8689], ["O", 0.3152, 0.6232, 0.7665], ["O", 0.6972, 0.9936, 0.6385], ["O", 0.4994, 0.0308, 0.6171], ["O", 0.3872, 0.4745, 0.4502], ["B", 0.2597, 0.8154, 0.721], ["O", 0.2303, 0.9577, 0.4969], ["B", 0.9266, 0.8763, 0.9513], ["B", 0.1824, 0.8208, 0.7915], ["O", 0.4779, 0.8416, 0.9562], ["B", 0.8328, 0.8806, 0.467], ["O", 0.6081, 0.6228, 0.4372], ["B", 0.4802, 0.3153, 0.6381], ["B", 0.1719, 0.3374, 0.7283], ["B", 0.8023, 0.7907, 0.7352], ["O", 0.8826, 0.1255, 0.5339], ["O", 0.3678, 0.8035, 0.636], ["O", 0.5437, 0.7965, 0.6717], ["O", 0.2804, 0.4356, 0.962], ["O", 0.5531, 0.5098, 0.831], ["O", 0.1077, 0.1318, 0.4301], ["B", 0.9553, 0.3227, 0.7208], ["O", 0.8689, 0.8943, 0.986], ["O", 0.8198, 0.436, 0.9076], ["O", 0.1406, 0.3545, 0.6142], ["B", 0.1969, 0.6436, 0.6025], ["O", 0.332, 0.2204, 0.4527], ["O", 0.9382, 0.4379, 0.4688], ["O", 0.651, 0.4939, 0.6932], ["B", 0.6064, 0.9757, 0.6136], ["O", 0.5525, 0.3902, 0.4791], ["O", 0.0058, 0.3949, 0.5341], ["O", 0.2211, 0.0308, 0.9485], ["O", 0.2341, 0.74, 0.8163], ["O", 0.8987, 0.862, 0.7327], ["B", 0.435, 0.4859, 0.8334], ["O", 0.9629, 0.5762, 0.9374], ["O", 0.7999, 0.2973, 0.4464], ["O", 0.0829, 0.8777, 0.8041], ["B", 0.4299, 0.4047, 0.4784], ["B", 0.2044, 0.6919, 0.9427], ["O", 0.6297, 0.9062, 0.5815], ["O", 0.8236, 0.9598, 0.4972], ["B", 0.7549, 0.2948, 0.7539], ["Ti", 0.0028, 0.3722, 0.5887], ["O", 0.6147, 0.1319, 0.9813], ["O", 0.2333, 0.8557, 0.7573], ["O", 0.061, 0.0592, 0.5634], ["B", 0.5661, 0.5424, 0.7172], ["O", 0.1211, 0.6212, 0.5716], ["B", 0.1361, 0.6633, 0.4669], ["O", 0.8346, 0.0159, 0.6881], ["O", 0.5517, 0.1069, 0.9138], ["B", 0.9687, 0.2317, 0.9247], ["B", 0.1252, 0.0523, 0.5979], ["O", 0.7238, 0.1885, 0.739], ["B", 0.2852, 0.0386, 0.5195], ["O", 0.4009, 0.3694, 0.8364]]}, "structure_after_r2scan": {"lattice_angstrom": [[11.336, 0.0, 0.0], [0.0, 11.336, 0.0], [0.0, 0.0, 34.189]], "sites_fractional": [["Ga", 0.99, 0.9991, 0.4092], ["Ga", 0.2434, 0.2143, 0.4119], ["Ga", 0.0077, 0.494, 0.4176], ["Ga", 0.2749, 0.7909, 0.4142], ["Ga", 0.5154, 0.0081, 0.4093], ["Ga", 0.7057, 0.2222, 0.4111], ["Ga", 0.5044, 0.5179, 0.4154], ["Ga", 0.7152, 0.7136, 0.4144], ["As", 0.1287, 0.3665, 0.3764], ["As", 0.3757, 0.1156, 0.3684], ["As", 0.1263, 0.8785, 0.3724], ["As", 0.3705, 0.6348, 0.3749], ["As", 0.6099, 0.3752, 0.3729], ["As", 0.8624, 0.1245, 0.3715], ["As", 0.6302, 0.8669, 0.372], ["As", 0.8706, 0.6127, 0.3773], ["Ga", 0.9971, 0.2482, 0.3327], ["Ga", 0.2472, 0.9968, 0.329], ["Ga", 0.9969, 0.7439, 0.3339], ["Ga", 0.2488, 0.5017, 0.3337], ["Ga", 0.4966, 0.2502, 0.3302], ["Ga", 0.749, 0.9952, 0.3304], ["Ga", 0.4981, 0.749, 0.3315], ["Ga", 0.7457, 0.4931, 0.3328], ["As", 0.125, 0.125, 0.2901], ["As", 0.375, 0.375, 0.2901], ["As", 0.125, 0.625, 0.2901], ["As", 0.375, 0.875, 0.2901], ["As", 0.625, 0.125, 0.2901], ["As", 0.875, 0.375, 0.2901], ["As", 0.625, 0.625, 0.2901], ["As", 0.875, 0.875, 0.2901], ["Ga", 0.0, 0.0, 0.2487], ["Ga", 0.25, 0.25, 0.2487], ["Ga", 0.0, 0.5, 0.2487], ["Ga", 0.25, 0.75, 0.2487], ["Ga", 0.5, 0.0, 0.2487], ["Ga", 0.75, 0.25, 0.2487], ["Ga", 0.5, 0.5, 0.2487], ["Ga", 0.75, 0.75, 0.2487], ["As", 0.125, 0.375, 0.2072], ["As", 0.375, 0.125, 0.2072], ["As", 0.125, 0.875, 0.2072], ["As", 0.375, 0.625, 0.2072], ["As", 0.625, 0.375, 0.2072], ["As", 0.875, 0.125, 0.2072], ["As", 0.625, 0.875, 0.2072], ["As", 0.875, 0.625, 0.2072], ["Ga", 0.0, 0.25, 0.1658], ["Ga", 0.25, 0.0, 0.1658], ["Ga", 0.0, 0.75, 0.1658], ["Ga", 0.25, 0.5, 0.1658], ["Ga", 0.5, 0.25, 0.1658], ["Ga", 0.75, 0.0, 0.1658], ["Ga", 0.5, 0.75, 0.1658], ["Ga", 0.75, 0.5, 0.1658], ["As", 0.125, 0.125, 0.1243], ["As", 0.375, 0.375, 0.1243], ["As", 0.125, 0.625, 0.1243], ["As", 0.375, 0.875, 0.1243], ["As", 0.625, 0.125, 0.1243], ["As", 0.875, 0.375, 0.1243], ["As", 0.625, 0.625, 0.1243], ["As", 0.875, 0.875, 0.1243], ["Ga", 0.9975, 0.0012, 0.0826], ["Ga", 0.2501, 0.2514, 0.0827], ["Ga", 0.9964, 0.5019, 0.0838], ["Ga", 0.2542, 0.7495, 0.0836], ["Ga", 0.5013, 0.9986, 0.0824], ["Ga", 0.7487, 0.2523, 0.0832], ["Ga", 0.5003, 0.4993, 0.0829], ["Ga", 0.7523, 0.7536, 0.0816], ["As", 0.1257, 0.3845, 0.0433], ["As", 0.3784, 0.1267, 0.0408], ["As", 0.1294, 0.8745, 0.0433], ["As", 0.3855, 0.6322, 0.0422], ["As", 0.6238, 0.3731, 0.0398], ["As", 0.8724, 0.1307, 0.0419], ["As", 0.6272, 0.8786, 0.04], ["As", 0.8848, 0.6296, 0.0391], ["Ga", 0.0111, 0.2495, 0.0051], ["Ga", 0.2368, 0.0143, 0.0031], ["Ga", 0.0356, 0.7349, 0.9995], ["Ga", 0.25, 0.5159, 0.0049], ["Ga", 0.5084, 0.2391, 0.9977], ["Ga", 0.7584, 0.9995, 0.9997], ["Ga", 0.5196, 0.7418, 0.9973], ["Ga", 0.7155, 0.5406, 0.0077], ["O", 0.2891, 0.7494, 0.9319], ["O", 0.7817, 0.3065, 0.6573], ["B", 0.1611, 0.6553, 0.5371], ["Ti", 0.6909, 0.4242, 0.8204], ["B", 0.2295, 0.6352, 0.674], ["B", 0.6526, 0.7999, 0.4923], ["O", 0.9114, 0.8774, 0.4354], ["O", 0.0772, 0.2671, 0.4799], ["O", 0.3417, 0.5393, 0.832], ["B", 0.549, 0.3015, 0.574], ["O", 0.9514, 0.0958, 0.47], ["O", 0.5779, 0.2819, 0.6719], ["O", 0.4017, 0.8922, 0.4354], ["O", 0.1189, 0.1347, 0.9892], ["O", 0.3902, 0.901, 0.8974], ["B", 0.7864, 0.9641, 0.9062], ["O", 0.2823, 0.1442, 0.5228], ["O", 0.6943, 0.3343, 0.777], ["O", 0.5057, 0.1904, 0.5681], ["B", 0.3796, 0.8297, 0.93], ["B", 0.6205, 0.7243, 0.6976], ["B", 0.1256, 0.0889, 0.9507], ["O", 0.3344, 0.623, 0.5938], ["B", 0.8088, 0.3152, 0.8888], ["O", 0.013, 0.4562, 0.8902], ["O", 0.7341, 0.3179, 0.858], ["B", 0.0227, 0.3616, 0.498], ["O", 0.19, 0.7182, 0.7001], ["O", 0.7569, 0.781, 0.4686], ["B", 0.056, 0.5435, 0.9149], ["O", 0.1081, 0.6106, 0.4333], ["O", 0.8983, 0.908, 0.8281], ["B", 0.9322, 0.9239, 0.7099], ["O", 0.0459, 0.1214, 0.9226], ["B", 0.6246, 0.0835, 0.9413], ["O", 0.5791, 0.6229, 0.7141], ["B", 0.681, 0.3468, 0.6736], ["O", 0.3823, 0.3214, 0.5061], ["B", 0.4294, 0.799, 0.6704], ["B", 0.4101, 0.7117, 0.6032], ["O", 0.0989, 0.962, 0.6401], ["O", 0.6186, 0.3589, 0.5482], ["O", 0.5715, 0.8651, 0.4723], ["O", 0.0837, 0.3112, 0.741], ["O", 0.8811, 0.3139, 0.7485], ["O", 0.3226, 0.5653, 0.6844], ["B", 0.5919, 0.7913, 0.564], ["O", 0.3114, 0.3386, 0.9036], ["B", 0.0917, 0.0202, 0.6756], ["O", 0.4485, 0.2986, 0.9537], ["B", 0.6526, 0.087, 0.7354], ["O", 0.9957, 0.1963, 0.5919], ["O", 0.9687, 0.3591, 0.6861], ["O", 0.8771, 0.8921, 0.9136], ["O", 0.171, 0.6199, 0.6392], ["O", 0.7455, 0.9844, 0.8697], ["O", 0.9273, 0.7056, 0.8139], ["O", 0.1719, 0.6477, 0.9805], ["B", 0.6489, 0.3737, 0.5105], ["O", 0.5085, 0.7213, 0.5806], ["O", 0.6456, 0.0148, 0.7035], ["B", 0.7877, 0.949, 0.8337], ["O", 0.5345, 0.3551, 0.6098], ["O", 0.5768, 0.071, 0.7662], ["O", 0.2087, 0.7605, 0.4653], ["Ti", 0.4106, 0.0861, 0.5938], ["B", 0.0464, 0.1672, 0.4609], ["Ti", 0.2354, 0.2325, 0.6527], ["O", 0.7909, 0.6728, 0.7614], ["O", 0.3677, 0.8306, 0.7032], ["O", 0.9562, 0.2857, 0.9565], ["O", 0.046, 0.9614, 0.707], ["B", 0.2641, 0.8193, 0.503], ["B", 0.9683, 0.82, 0.8139], ["O", 0.0162, 0.7898, 0.9504], ["O", 0.7144, 0.9643, 0.8023], ["O", 0.5088, 0.4366, 0.7301], ["B", 0.7342, 0.985, 0.6782], ["O", 0.927, 0.4092, 0.6212], ["O", 0.13, 0.1338, 0.6777], ["O", 0.7675, 0.3919, 0.5033], ["O", 0.4015, 0.2192, 0.6395], ["B", 0.8906, 0.36, 0.6559], ["B", 0.9082, 0.0428, 0.5032], ["O", 0.253, 0.4201, 0.7561], ["O", 0.8806, 0.2202, 0.8958], ["O", 0.6131, 0.1113, 0.4336], ["O", 0.2523, 0.3204, 0.6969], ["B", 0.0029, 0.1005, 0.5678], ["O", 0.1191, 0.6055, 0.5029], ["B", 0.6026, 0.0153, 0.8005], ["B", 0.4509, 0.8497, 0.4702], ["B", 0.832, 0.3775, 0.4705], ["B", 0.3267, 0.2192, 0.4944], ["O", 0.2465, 0.0876, 0.6138], ["O", 0.3647, 0.9841, 0.5554], ["O", 0.2168, 0.7603, 0.5365], ["Ti", 0.4468, 0.0353, 0.8759], ["O", 0.7946, 0.5448, 0.8153], ["O", 0.7298, 0.7702, 0.7041], ["O", 0.3464, 0.1575, 0.8699], ["B", 0.3132, 0.6223, 0.8047], ["O", 0.1535, 0.6077, 0.9118], ["O", 0.3899, 0.7985, 0.4988], ["O", 0.7293, 0.0173, 0.9383], ["B", 0.8395, 0.6425, 0.7971], ["O", 0.5233, 0.0075, 0.83], ["B", 0.351, 0.3577, 0.9411], ["Ti", 0.3659, 0.5093, 0.7329], ["O", 0.6424, 0.7583, 0.5285], ["O", 0.6232, 0.6316, 0.9795], ["B", 0.9185, 0.4637, 0.9169], ["B", 0.3533, 0.2784, 0.8721], ["O", 0.3708, 0.6244, 0.769], ["O", 0.7143, 0.9602, 0.6397], ["O", 0.5135, 0.0007, 0.6222], ["O", 0.4001, 0.4452, 0.4493], ["B", 0.2639, 0.7928, 0.7204], ["O", 0.2372, 0.9446, 0.5014], ["B", 0.9218, 0.8615, 0.9498], ["B", 0.1781, 0.7898, 0.7894], ["O", 0.4614, 0.8377, 0.9589], ["B", 0.8431, 0.871, 0.4669], ["O", 0.6089, 0.6193, 0.4369], ["B", 0.5028, 0.2862, 0.6412], ["B", 0.1942, 0.3468, 0.731], ["B", 0.8103, 0.7573, 0.7339], ["O", 0.9243, 0.0943, 0.5381], ["O", 0.3775, 0.7823, 0.6347], ["O", 0.5492, 0.7844, 0.6726], ["O", 0.289, 0.4376, 0.9619], ["O", 0.5444, 0.4843, 0.8273], ["O", 0.1037, 0.1252, 0.4288], ["B", 0.9756, 0.3239, 0.7246], ["O", 0.8756, 0.8965, 0.9848], ["O", 0.8117, 0.415, 0.9129], ["O", 0.1741, 0.3362, 0.6173], ["B", 0.2168, 0.6134, 0.6027], ["O", 0.3244, 0.19, 0.4562], ["O", 0.9503, 0.4309, 0.472], ["O", 0.6847, 0.4543, 0.6921], ["B", 0.6203, 0.948, 0.6157], ["O", 0.5712, 0.3806, 0.4804], ["O", 0.0313, 0.3816, 0.536], ["O", 0.2137, 0.0082, 0.9488], ["O", 0.2233, 0.6998, 0.8118], ["O", 0.9067, 0.8294, 0.7341], ["B", 0.4286, 0.4553, 0.834], ["O", 0.9625, 0.5478, 0.943], ["O", 0.8122, 0.3145, 0.4389], ["O", 0.0791, 0.8469, 0.802], ["B", 0.4479, 0.3829, 0.4786], ["B", 0.2038, 0.6732, 0.941], ["O", 0.6394, 0.887, 0.5815], ["O", 0.8445, 0.9421, 0.4994], ["B", 0.7697, 0.2731, 0.7537], ["Ti", 0.0381, 0.349, 0.5895], ["O", 0.6172, 0.1253, 0.9788], ["O", 0.2346, 0.8308, 0.7566], ["O", 0.0873, 0.0167, 0.5737], ["B", 0.5932, 0.5033, 0.7127], ["O", 0.141, 0.5956, 0.5717], ["B", 0.1425, 0.6558, 0.4674], ["O", 0.8501, 0.9841, 0.6892], ["O", 0.5495, 0.0947, 0.9117], ["B", 0.9629, 0.2108, 0.9258], ["B", 0.1469, 0.0196, 0.609], ["O", 0.737, 0.1731, 0.7345], ["B", 0.292, 0.0218, 0.5255], ["O", 0.4037, 0.3395, 0.8419]]}, "definitions": "The barrier for holes is the channel's valence edge less the insulator's, and that for electrons is the insulator's conduction edge less the channel's. By our own rule, the glass's valence edge passes over one filled level for every 20 anions, which in oxides usually puts it 0.2 to 0.7 eV under the highest, and with nitrogen can put it further. Its conduction edge passes over up to as many empty levels that are spread over fewer than ten atoms.", "run_times": ["r²SCAN and HSE06 on the channel's crystal in our DFT code (8 atoms): 46 s on 16 vCPUs (Intel Xeon).", "melt, quench and vibrations of the glass with PET-MAD, 6 runs (130 atoms): 2,050 to 2,421 s each on 4 vCPUs (Intel Xeon).", "r²SCAN relaxation of the glass in our DFT code, 6 runs (130 atoms): 234 to 874 s each on 16 vCPUs (AMD EPYC).", "levels of the glass in our DFT code, once with HSE06 and twice with dielectric-dependent PBE0, 6 runs (130 atoms): 256 to 439 s each on 16 vCPUs (AMD EPYC).", "melt and quench of the insulator on the channel with PET-MAD, 10 runs (258 atoms): 998 to 2,113 s each on 16 vCPUs (AMD EPYC, Intel Xeon).", "r²SCAN relaxation of the stack in our DFT code, 10 runs (258 atoms): 257 to 574 s each on 16 vCPUs (AMD EPYC, Intel Xeon)."]}